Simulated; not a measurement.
{"formula": "Na2BiUO6", "space_group": "P2_1/c", "property": "vacancy", "of": {"defect": "O vacancy", "charge": 0}, "method": {"name": "r²SCAN supercell, relaxed in a fixed cell", "program": "dft", "known_error": "In 25 pure metals the vacancy's energy was 0.3 eV from the measured one on average and up to 1.1 eV off, and O's in twelve oxides 0.8 eV and up to 1.9; no alloy or metallic compound was checked, and of magnetic compounds only two oxides, whose O vacancies were 0.3 and 0.9 eV too high."}, "notes": ["An element's sites are numbered in the order in which the structure lists them.", "The values leave out spin–orbit coupling."], "caution": "The crystal's structure or ground state is in some doubt; see the notes after the results.", "values": {"formation_energy_with_its_atom_put_in_its_element_eV": null, "element_as": null, "change_of_net_moment_muB": null}, "structure": {"cell": {"a": 5.742, "b": 5.894, "c": 10.011, "beta": 124.68}, "sites": [["Na", "4e", 0.2376, 0.0423, 0.7475], ["Bi", "2a", 0, 0, 0], ["U", "2d", 0.5, 0, 0.5], ["O", "4e", 0.1519, 0.189, 0.4471], ["O", "4e", 0.2549, 0.7112, 0.4422], ["O", "4e", 0.3654, 0.0408, 0.2595]], "relaxed_in": "r²SCAN", "starting_structure": "a calculated one from the Alexandria database"}, "ground_state": {"method": "r²SCAN", "program": "dft", "energy_above_hull_meV_per_atom": 60, "magnetic_order": "none"}, "notes_on_the_results": {"notes": ["Its energy isn't settled. The crystal itself has a lower form, into which the defect lets it relax. With the atom put back, the supercell of 80 atoms relaxes to 31 meV per atom under the crystal, or 2.51 eV in all. There O has moved furthest, by 0.37 Å, and to within 0.1 Å the space group is P-1. In a supercell of 80 atoms that repeats every 11.5 Å, the calculation gave 1.34 eV for the vacancy on O2, against O₂ molecules. The vacancy is set against the supercell relaxed without it, which lies 2.51 eV under the undistorted crystal. A lone vacancy's energy in this crystal may be very different, so nothing here counts as a value. A learned potential (PET-OMat) finds the crystal itself ready to distort, as DFT does, so DFT started from the undistorted crystal. Other minima weren't looked for, and one may be lower.", "The remaining notes are on the crystal's structure and ground state.", "By the formula's charges, its Bi has a partly filled s shell, so in the real crystal those ions may split into two valences and open a gap. In our tests BaBiO₃, SrBiO₃ and BiO₂ were metals with one Bi site, but had gaps in lower forms with two."]}, "run_times": {"this_property": ["The learned potential PET-OMat, relaxations of a supercell with a vacancy (79 atoms, 3 defect positions): 70 s on 16 vCPUs (AMD EPYC).", "r²SCAN relaxation in a fixed cell, 4 runs (16 k-points): from 99 s (80 atoms, 9 steps) to 3.0 min (79 atoms, 17 steps) on 16 vCPUs, summing to 11 min.", "r²SCAN single point, 10 runs: from 21 s (20 atoms, 500 k-points) to 4.3 min (79 atoms, 5×5×5 k-mesh) on 16 vCPUs (AMD EPYC), summing to 20 min.", "r²SCAN single point (20 atoms, 64 k-points): 18 s on 4 vCPUs (AMD EPYC).", "Together these used 8.4 vCPU-hours.", "Its runs, timed or not, include those on the perfect crystal, but not any shared ones behind its element's energy."]}}